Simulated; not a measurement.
{"formula": "Ca2Cu2Ga", "space_group": "Immm", "property": "phonon spectrum", "method": {"name": "harmonic phonons by finite displacements in r²SCAN", "program": "The DFT code for the forces and phonopy 4.13 for the interpolation, with our own scripts for the force constants and sums", "known_error": "In our tests on crystals that r²SCAN makes metals without moments, the entropy at 298 K was typically 2% from the measured one and at worst 13% too low (13 crystals), the highest optical frequency at Γ, without any longitudinal shift, typically 4% and at worst 14% (14), and the zone's boundary wasn't tested."}, "notes": ["The force constants are from frozen waves at 12 distinct wavevectors, on a superlattice that is at least 10 Å across.", "The electrons are smeared by 0.15 eV, which weakens any anomaly that comes from the Fermi surface.", "The sums over the modes are given whether or not the crystal survives to each temperature, and leave out anharmonicity, thermal expansion and the electrons' part.", "The k-points can move a metal's low modes far: in our tests a denser mesh raised one by half in one metal, and made a large imaginary one real in another.", "An instability that the Fermi surface causes between the calculated wavevectors could be missed, as could a weak one to a uniform strain.", "The Debye temperature is that of a Debye spectrum with the same mean frequency, and can lie far from the usual one, which rests on the sound waves.", "The dispersion's lines are in the reciprocal axes of the conventional cell, and run from Γ up to the wave that doubles the primitive cell. A point with * is interpolated, which is least sure for the lowest branches, and can make a real mode imaginary.", "Wavevectors q are in the reciprocal axes of the conventional cell."], "structure": {"cell": {"a": 4.264, "b": 5.358, "c": 8.969}, "sites": [["Ca", "4i", 0, 0, 0.3058], ["Cu", "4g", 0, 0.2529, 0], ["Ga", "2b", 0, 0.5, 0.5]], "relaxed_in": "r²SCAN", "starting_structure": "a calculated one from the Materials Project"}, "values": {"has_imaginary_modes": false, "highest_frequency_cm-1": 225, "optical_frequencies_at_gamma_cm-1": [104, 116, 128, 132, 132, 139, 171, 171, 173, 196, 196, 210], "frequencies_at_zone_boundary_cm-1": {"q = (0, 0, 1)": [63, 68, 99, 100, 118, 124, 130, 130, 134, 145, 154, 169, 188, 209, 225], "q = (1/2, 1/2, 0)": [70, 77, 85, 106, 111, 117, 127, 127, 148, 154, 157, 184, 201, 207, 209], "q = (1/2, 0, 1/2)": [72, 90, 98, 98, 120, 125, 130, 139, 143, 163, 177, 179, 191, 197, 199], "q = (0, 1/2, 1/2)": [77, 85, 93, 98, 100, 115, 121, 145, 145, 156, 160, 163, 181, 197, 204]}, "dispersion_cm-1": {"(ζ, 0, 0)": {"ζ = 0": [0, 0, 0, 104, 116, 128, 132, 132, 139, 171, 171, 173, 196, 196, 210], "ζ = 1/4*": [38, 63, 87, 100, 104, 121, 127, 134, 154, 156, 180, 181, 182, 200, 207], "ζ = 1/2": [71, 85, 98, 104, 122, 123, 133, 133, 143, 161, 174, 175, 185, 200, 206], "ζ = 3/4*": [83, 90, 91, 101, 115, 123, 126, 133, 142, 150, 154, 179, 191, 204, 217], "ζ = 1": [63, 68, 99, 100, 118, 124, 130, 130, 134, 145, 154, 169, 188, 209, 225]}, "(0, ζ, 0)": {"ζ = 0": [0, 0, 0, 104, 116, 128, 132, 132, 139, 171, 171, 173, 196, 196, 210], "ζ = 1/4*": [39, 50, 62, 101, 111, 119, 129, 138, 148, 161, 163, 166, 195, 201, 202], "ζ = 1/2": [74, 91, 94, 95, 103, 106, 122, 144, 147, 150, 160, 168, 183, 196, 204], "ζ = 3/4*": [76, 77, 88, 109, 115, 118, 121, 127, 138, 150, 160, 167, 190, 204, 212], "ζ = 1": [63, 68, 99, 100, 118, 124, 130, 130, 134, 145, 154, 169, 188, 209, 225]}, "(0, 0, ζ)": {"ζ = 0": [0, 0, 0, 104, 116, 128, 132, 132, 139, 171, 171, 173, 196, 196, 210], "ζ = 1/4*": [18, 23, 40, 104, 117, 128, 131, 132, 134, 168, 171, 172, 195, 199, 213], "ζ = 1/2": [37, 44, 75, 105, 120, 123, 129, 130, 131, 161, 166, 171, 191, 205, 218], "ζ = 3/4*": [54, 61, 95, 108, 111, 126, 127, 129, 130, 155, 156, 169, 189, 208, 223], "ζ = 1": [63, 68, 99, 100, 118, 124, 130, 130, 134, 145, 154, 169, 188, 209, 225]}}, "density_of_states": {"bin_width_cm-1": 20, "percent_of_modes": [0, 1, 2, 8, 12, 13, 18, 12, 11, 11, 11, 0]}, "mean_frequency_cm-1": 137, "mean_frequency_by_element_cm-1": {"Ca": 159, "Cu": 120, "Ga": 129}, "debye_temperature_of_the_mean_frequency_K": 264, "widest_gap_cm-1": 0, "zero_point_energy_meV_per_atom": 25.6, "vibrational_free_energy_meV_per_atom": {"50 K": 25, "100 K": 20, "200 K": -1, "298 K": -35, "600 K": -181, "1000 K": -434}, "vibrational_entropy_J_per_K_mol_atoms": {"50 K": 3.9, "100 K": 13.4, "200 K": 27.8, "298 K": 37.2, "600 K": 54.3, "1000 K": 66.9}, "isochoric_heat_capacity_J_per_K_mol_atoms": {"50 K": 8.8, "100 K": 18.0, "200 K": 22.9, "298 K": 24.0, "600 K": 24.7, "1000 K": 24.9}, "isochoric_specific_heat_at_298_K_J_per_g_K": 0.433, "mean_on_site_force_constant_N_per_m": {"Ca": 63, "Cu": 59, "Ga": 78}, "rms_displacement_along_one_axis_at_298_K_Å": {"Ca": 0.107, "Cu": 0.108, "Ga": 0.106}, "rms_displacement_along_one_axis_at_0_K_Å": {"Ca": 0.054, "Cu": 0.05, "Ga": 0.047}, "rms_displacement_by_axis_at_298_K_Å": {"Ca": {"a": 0.111, "b": 0.103, "c": 0.106}, "Cu": {"a": 0.099, "b": 0.118, "c": 0.107}, "Ga": {"a": 0.091, "b": 0.093, "c": 0.128}}}, "ground_state": {"method": "r²SCAN", "program": "dft", "energy_above_hull_meV_per_atom": 0, "magnetic_order": "none"}, "notes_on_the_results": {"notes": ["The zone's boundary is listed only where a wave doubles the cell. The softest mode there has 62% of its kinetic energy on Cu and 32% on Ga, and moves the atoms mostly along a.", "The spectrum has no gap wider than 6 cm⁻¹."]}, "run_times": {"this_property": ["r²SCAN single point (5 atoms, 1,024 k-points): 20 s on 4 vCPUs (AMD EPYC).", "r²SCAN single point, 54 runs: from 17 s (5 atoms, 1,024 k-points) to 1.9 min (20 atoms, 256 k-points) on 16 vCPUs (AMD EPYC), summing to 52 min.", "phonopy, phonon spectrum and thermal properties from given force constants (5 atoms): 1 s on 4 vCPUs (Intel Xeon).", "phonopy, phonon density of states from given force constants (5 atoms): 2 s on 4 vCPUs (Intel Xeon).", "phonopy, phonon dispersion from given force constants (5 atoms): 1 s on 4 vCPUs (Intel Xeon).", "Together these used 14 vCPU-hours."]}}